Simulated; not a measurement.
{"formula": "Cu2AgAu", "space_group": "Cm", "property": "relaxed structure and formation energy", "method": {"name": "r²SCAN", "program": "dft", "known_error": "On alloys and other crystals with few anions or none in our tests, it missed measured formation enthalpies by 0.05 eV per atom and volumes by 1.5% on average. Its competing phases and elements may have used any of our builds. Put on one zero, their energies agreed within 0.13 meV per atom in nine of ten, but about one magnetic run in fifty ended in another state."}, "notes": ["A learned potential took the relaxation's first steps, and DFT finished it. No distortion of lower symmetry was looked for, except any that an order of spins or orbitals brings, so the crystal may be unstable against one.", "The values with spin–orbit coupling rest on a further run, with no atom moved. All the others leave it out.", "The hull is built from a list of measured and predicted phases of these elements, in the same method. Most of those were relaxed by a learned potential and then loosely by DFT, which in a few left the potential's cell as it was.", "In our tests the cohesive energies of 22 transition metals missed by 0.4 eV per atom on average, and a compound carries its elements' errors in proportion.", "The states at the Fermi level are averaged over about 0.1 eV.", "A label such as Cu1 counts that element's sites, in the structure's order.", "The formation energy is relative to fcc Cu, fcc Ag and fcc Au.", "Our list of phases has no other structure of this formula, so none was compared."], "values": {"formation_energy_eV_per_atom": 0.019, "energy_above_hull_meV_per_atom": 67, "cohesive_energy_eV_per_atom": 3.5, "band_gap_eV": 0.0, "states_at_fermi_level_per_eV_per_atom": 0.29, "unenhanced_sommerfeld_coefficient_mJ_per_K2_per_mol_of_atoms": 0.68, "density_g_per_cm3": 12.42, "volume_Å3_per_atom": 14.44, "magnetic_order": "none", "formation_energy_with_spin_orbit_eV_per_atom": 0.012, "band_gap_with_spin_orbit_eV": 0.0, "states_at_fermi_level_with_spin_orbit_per_eV_per_atom": 0.29, "dimensions_of_bonding": 3, "is_polar": true, "nearest_neighbours_Å": {"Cu–Cu": 2.51, "Cu–Au": 2.67, "Cu–Ag": 2.68}, "neighbours": {"Cu1": "4 Cu (2 at 2.51 and 2 at 2.81 Å), 3 Au (2 at 2.67 and 1 at 2.73 Å) and 4 Ag (2 at 2.68 and 2 at 2.70 Å)", "Cu2": "4 Cu (2 at 2.51 and 2 at 2.81 Å), 4 Au (2 at 2.68 and 2 at 2.70 Å) and 3 Ag (2 at 2.69 and 1 at 2.71 Å)", "Ag": "7 Cu at 2.68 to 2.71 Å, 2 Ag at 2.81 Å and 4 Au (3 at 2.95 and 1 at 3.14 Å)", "Au": "7 Cu at 2.67 to 2.73 Å, 2 Au at 2.81 Å and 4 Ag (3 at 2.95 and 1 at 3.14 Å)"}, "lowest_mixture_of_other_formulas": [{"formula": "Cu3Au", "space_group": "Pm-3m", "share_of_atoms": 0.667, "formation_energy_eV_per_atom": -0.041, "structure_is_from": "the Materials Project"}, {"formula": "Ag3Au", "space_group": "Pm-3m", "share_of_atoms": 0.333, "formation_energy_eV_per_atom": -0.059, "structure_is_from": "the Materials Project"}], "energy_above_that_mixture_meV_per_atom": 67}, "structure": {"cell": {"a": 9.453, "b": 2.812, "c": 4.559, "beta": 107.63}, "sites": [["Cu", "2a", 0, 0, 0], ["Cu", "2a", 0.2821, 0, 0.7096], ["Ag", "2a", 0.5277, 0, 0.5191], ["Au", "2a", 0.7517, 0, 0.1878]], "relaxed_in": "r²SCAN", "before_relaxation": {"source": "a calculated one from the Alexandria database", "space_group": "Cm", "cell": {"a": 9.669, "b": 2.825, "c": 4.642, "beta": 108.76}, "sites": [["Cu", "2a", 0, 0, 0], ["Cu", "2a", 0.2816, 0, 0.6999], ["Ag", "2a", 0.5271, 0, 0.5181], ["Au", "2a", 0.7515, 0, 0.1784]]}}, "notes_on_the_results": {"notes": ["No lower state came from starting with parallel spins."]}, "run_times": {"relaxation_and_ground_state": ["The learned potential PET-MAD, first guess at the structure, which DFT may not use (4 atoms): 13 s on 4 vCPUs (Intel Xeon).", "r²SCAN single point, 4 runs (4 atoms): from 13 s (160 k-points, spin-polarised) to 22 s (600 k-points, spin-polarised, light settings) on 4 vCPUs, summing to 70 s.", "r²SCAN relaxation (4 atoms, 640 k-points, 7 steps): 34 s on 4 vCPUs (AMD EPYC).", "r²SCAN relaxation (4 atoms, 3,888 k-points, 6 steps): 38 s on 16 vCPUs (AMD EPYC).", "r²SCAN single point with band energies (4 atoms, 864 k-points, bands at 914 k-points): 12 s on 16 vCPUs (AMD EPYC).", "r²SCAN single point with density of states (4 atoms, 2,646 k-points): 30 s on 16 vCPUs (Intel Xeon).", "r²SCAN+SOC single point with density of states (4 atoms, 2,646 k-points): 76 s on 16 vCPUs (AMD EPYC).", "Together these used 49 vCPU-minutes."]}}